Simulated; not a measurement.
{"title": "Selective deposition: a molecule's loss from a full layer of AcOH [acetic acid] on bare Pt(111), by H₂O [water]", "notation": "A star marks what is bound to the surface. Where an atom or a bond is called the face's, it may be the layer's.", "scope": "Only a few sorts of loss were searched, and “the by-product” is whatever leaves the layer. The co-reactant has to react within the layer. Any that splits elsewhere on the metal and diffuses in is left out. No other isomer of what leaves was searched.", "series": [{"series": "Selective deposition: a molecule's loss from a layer of AcOH [acetic acid] on each surface, by H₂O [water]", "what_changes": "the surface"}, {"series": "Selective deposition: a molecule's loss from a layer of each inhibitor on bare Pt(111), by H₂O [water]", "what_changes": "the inhibitor"}, {"series": "Selective deposition: a molecule's loss from a layer of AcOH [acetic acid] on bare Pt(111), by each co-reactant", "what_changes": "the co-reactant"}], "method": {"slab": "The slab was cut from the bulk crystal, with 4 atomic layers. The lowest 2 are held at the bulk's places. Its pattern was then repeated in a wider cell. It carries a layer of C₂H₃O₂ from AcOH, held by O–Pt bonds (AcOH → C₂H₃O₂* + ½ H₂), with 12 in the cell, or 7.2 per nm². Learned potentials proposed that packing, and it's full by our own criterion. For each sort of loss up to three molecules were tried, from the half that the potential finds better held (or the nearest pairs, for a disulfide), and the easiest is given. A weaker one may go sooner, and the last ones later. For this record DFT relaxed all but the 50 held atoms of the slab's 184 (Pt₁₀₀C₂₄H₃₆O₂₄), in a periodic cell of 13.88 by 13.88 Å at 120° (1.67 nm²) that is 27.5 Å high.", "dft": "Plane-wave PAW DFT, with a cutoff of 570 eV (around which the plane waves fade out), a 2×2 mesh of k-points shifted from Γ by 0.5 and 0.5 of a step, Gaussian smearing of 0.2 eV and a dipole correction. Each gas is one molecule in a box, at the same cutoff. Structures were converged on r²SCAN+rVV10's own forces, to 0.03 eV/Å unless a doubt says otherwise, by our optimiser, in which a learned potential only chooses the next point. Each energy is then a single point with a search for lower electronic states, magnetic ones included. The values in optB88-vdW, rev-vdW-DF2 and RPBE are such single points on r²SCAN+rVV10's structures, and not those methods' own minima or saddles. RPBE has no dispersion term, so can put a state that dispersion binds, as it does a large adsorbed molecule, far too high.", "search_for_poses": "The bound state is the lowest unreacted one that the searches for reactions met, so only places near the reacting sites were tried.", "search_for_reactions": "The sorts of reaction were chosen by rule, from the molecule's groups and the face's sites. Each was searched with the potential PET-MAD (PET-MAD-S 1.6, learned from r²SCAN without spin), with D3(BJ) added, from many docked starts at a few sites of each kind, by climbing from half-made bonds and by driving them. DFT followed the likeliest paths of the likeliest sorts, going by their tops and by how firmly their products are held. A product is its own path's, and a lower one may lie at another site. A saddle has a negative curvature in DFT, and was followed down on both sides. No barrier was searched for between the gas, the bound state and a path's own start. A lower path, or another reaction altogether, may exist.", "warnings": "The optimiser's points go through the program's interface for dynamics, which can warn of a trajectory's energy whenever the search jumps to an unrelated structure. A real change of electronic state at a given structure shows against its single point, and is then listed as a doubt.", "states": "All of these are r²SCAN+rVV10's, unless a key names another method. An atom's number is its place in the cell, and a bonded neighbour is any atom within about 1.3 times the sum of the covalent radii, which at a saddle can be a mere contact. Energies count from the surface before the step, with any arriving gas far away. An imaginary wavenumber is from DFT's curvature along a direction that the optimiser's model gave, so its size is a lower limit. Where a molecule has no bound empty level, its LUMO is a state of its box. The dipole is the whole cell's, and is positive where its positive end is on top. Lists of vibrations hold the other atoms still, and so can give a smaller imaginary one. Positions are those of the molecule and the atoms that hold it, with the vacuum along +z."}, "known_errors": ["This method's transition states missed our check against measurements: r²SCAN+rVV10 put 18 of 19, mostly of small molecules on silicon and metals, lower against the gas than experiments do, and was off by 0.38 eV on average (76% of their mean size, or 3.7 decades in a rate at 250 °C), and rev-vdW-DF2 by 0.30 eV (59%). A second check judged r²SCAN+rVV10's mean errors by pass marks that we fixed beforehand. Its measurements are mostly of small molecules, and its desorptions mostly of weakly bound ones, near 200 K. The 55 free-energy barriers to desorption from metals were 22% off, mostly too high, which passes, but is no better than guessing one value for all (rev-vdW-DF2 was 30% off, mostly too low, and misses). Without Au and Ag r²SCAN+rVV10's error is 32%, which would miss. The 31 on bare oxides and graphite were 18% off, which passes (rev-vdW-DF2 was 29% off, and misses). The 20 prefactors of desorption were 1.5 decades off, mostly too high, which only just passes, but is no better than guessing one value for all. The 16 free-energy barriers to a first reaction on metals were 26% off, mostly too low, which misses (rev-vdW-DF2 was 26% off, mostly too low, and misses). The 14 free-energy barriers to a layer's decomposition on metals were 51% off, mostly too high, which misses, and is no better than guessing one value for all (rev-vdW-DF2 was 50% off, and misses). The worst was four times too high, in a perfect layer that left its fragments no free site, and 3 more layers gave no value. The 10 chances that a precursor reacts at a collision were 4.2 decades off, too high in 8, which misses, and is no better than guessing one value for all (rev-vdW-DF2 was 4.0 decades off, too high in 8, and misses). About half of those references are our estimates from the dose that saturates a face, whereas the calculation is for its best site. The 12 chances that H₂ or CH₄ reacts at a collision with a metal were 1.6 decades off, too high in 12, which passes (rev-vdW-DF2 was 1.0 decades off, too high in 10, and passes). The 43 full layers' densities were 27% off, which misses. On metals the outcome was right for 42 of 43 molecules that react on heating, and 18 of 27 that leave whole, which misses. Another 5 of its slowest cases hadn't ended. No rate was checked for a precursor of Mo, Ru or Hf, on a native oxide, or for any precursor on a layer.", "Outside the rates, energies are electronic ones, extrapolated to no smearing, with no zero-point, thermal or entropy terms and no spin–orbit coupling. They hold for this slab and coverage, and the slab's size wasn't varied for this case.", "The layer is one small, perfect patch, and its neighbours' rearranging adds noise to every energy. A molecule beside a gap, a step or an earlier loss may go much sooner. One that has made further bonds to the face or to its neighbours, which this layer leaves out, may go much later.", "These are calculated steps on ideal slabs, and no forecast of whether or where a film grows, even where the methods agree. A rule that we built on such steps called 22 of 50 published cases of selective deposition rightly (44%), where always saying “no selectivity” gets 25."], "doubts": ["Some of these results are doubtful; see the notes after them."], "binding": {"value": {"quantity": "adsorption energy, which is negative where it binds. With its sign turned it's the barrier to desorption, if none lies in the way of adsorption", "eV": {"r²SCAN+rVV10": -0.68, "optB88-vdW": -0.57, "rev-vdW-DF2": -0.51, "RPBE": 0.3}, "agreement": "The slab's 3 methods with dispersion agree on the sign, and span 0.17 eV, or 25% of r²SCAN+rVV10's value. RPBE, without dispersion, has the opposite sign to r²SCAN+rVV10."}, "held_by": "3 hydrogen bonds between its H and the face's O", "shortest_distances_Å": {"its H to the face's O": 1.75}, "states": {"the surface alone": {"bonded_neighbours_Å": {"O117": "C116 1.26, Pt87 2.10", "O138": "C137 1.26, Pt91 2.10"}, "bader_charges_e": {"O117": -1.13, "O138": -1.13}, "work_function_eV": 3.22, "dipole_e_Å": 2.46}, "the free molecule": {"bonded_neighbours_Å": {"O185": "H186 0.96, H187 0.96", "H186": "O185 0.96", "H187": "O185 0.96"}, "bader_charges_e": {"O185": -1.14, "H186": 0.57, "H187": 0.57}, "homo_lumo_gap_eV": {"r²SCAN+rVV10": 7.22}}, "the bound molecule": {"bonded_neighbours_Å": {"O117": "C116 1.26, Pt87 2.09", "O138": "C137 1.27, Pt91 2.16", "O185": "H186 0.97, H187 0.98", "H186": "O185 0.97", "H187": "O185 0.98"}, "bader_charges_e": {"O117": -1.15, "O138": -1.17, "O185": -1.24, "H186": 0.6, "H187": 0.61, "sum over the atoms from the gas": -0.02}, "work_function_eV": 3.41, "dipole_e_Å": 2.28}}, "vibrations": {"method": "r²SCAN+rVV10, harmonic, with imaginary wavenumbers written as negative", "moving_atoms": "H2O3", "zero_point_energy_less_the_reactants_eV": 0.11, "wavenumbers_per_cm": [3694, 3525, 1702, 972, 958, 701, 578, 547, 517, 383, 321, 286, 230, 209, 80]}, "positions_Å": "Pt87 -0.01 11.19 12.80; Pt91 1.33 8.80 12.80; C116 0.75 12.38 15.44; O117 0.15 11.42 14.88; C137 1.90 7.45 15.46; O138 1.40 8.49 14.94; O185 -0.75 9.31 16.38; H186 -0.89 10.15 15.93; H187 -0.01 8.96 15.85"}, "reactions": [{"sort": "the group's replacement by the co-reactant", "equation": "C₂H₃O₂* + H₂O → AcOH + OH*", "reacting_bonds": {"where_the_path's_search_began": "at a Pt atom bonded to one O and nine Pt, for the second molecule that was tried", "bonds_to_form": ["H186–O152"], "bonds_to_break": ["O185–H186"], "pairs_that_the_search_drew_together": ["O185–Pt98"], "bonds_free_to_break_or_stay": ["O152–Pt98", "O153–Pt85"]}, "outcome": "One saddle was found on the path.", "doubts": ["Some of these results are doubtful; see the notes after them."], "values": [{"quantity": "barrier, from the bound molecule to the highest saddle", "eV": {"r²SCAN+rVV10": 0.81, "optB88-vdW": 0.72, "rev-vdW-DF2": 0.73, "RPBE": 0.49}, "agreement": "The slab's 3 methods with dispersion span 0.09 eV, or 11% of r²SCAN+rVV10's value."}, {"quantity": "energy of the highest saddle, from the reactants apart", "eV": {"r²SCAN+rVV10": 0.14, "optB88-vdW": 0.14, "rev-vdW-DF2": 0.21, "RPBE": 0.79}, "agreement": "The slab's 3 methods with dispersion agree on the sign, and span 0.07 eV, or 50% of r²SCAN+rVV10's value. RPBE, without dispersion, has the same sign as r²SCAN+rVV10."}, {"quantity": "reaction energy with all the products on the surface, from the reactants apart", "eV": {"r²SCAN+rVV10": -0.21, "optB88-vdW": -0.3, "rev-vdW-DF2": -0.27, "RPBE": -0.37}, "agreement": "The slab's 3 methods with dispersion agree on the sign, and span 0.09 eV, or 43% of r²SCAN+rVV10's value. RPBE, without dispersion, has the same sign as r²SCAN+rVV10."}, {"quantity": "reaction energy with the by-product in the gas, from the reactants apart", "eV": {"r²SCAN+rVV10": 0.94, "optB88-vdW": 0.86, "rev-vdW-DF2": 0.76, "RPBE": -0.2}, "agreement": "The slab's 3 methods with dispersion agree on the sign, and span 0.18 eV, or 19% of r²SCAN+rVV10's value. RPBE, without dispersion, has the opposite sign to r²SCAN+rVV10."}, {"quantity": "desorption energy of the by-product, which includes the surface's relaxation afterwards, with no barrier searched for", "eV": {"r²SCAN+rVV10": 1.15, "optB88-vdW": 1.16, "rev-vdW-DF2": 1.03, "RPBE": 0.17}, "agreement": "The slab's 3 methods with dispersion agree on the sign, and span 0.13 eV, or 11% of r²SCAN+rVV10's value. RPBE, without dispersion, has the same sign as r²SCAN+rVV10."}], "states": [{"state": "the path's start", "is": "a minimum", "energy_eV": -0.22, "lengths_Å": {"H186–O152": 1.9, "O185–H186": 0.97, "O185–Pt98": 2.29, "O152–Pt98": 3.49, "O153–Pt85": 2.15}, "other_bonds_since_the_reactants": "Pt100–O152 formed"}, {"state": "the saddle", "is": "a saddle", "energy_eV": 0.14, "lengths_Å": {"H186–O152": 1.45, "O185–H186": 1.05, "O185–Pt98": 2.1, "O152–Pt98": 3.89, "O153–Pt85": 2.93}, "angles_deg": {"O185–H186–O152": 164, "Pt98–O152–H186": 23}, "imaginary_wavenumber_per_cm": 47, "bonded_neighbours_Å": {"Pt85": "9 Pt at 2.71 to 2.84", "Pt98": "O185 2.10, 9 Pt at 2.73 to 2.81", "O152": "C151 1.27", "O153": "C151 1.25", "O185": "H187 0.98, H186 1.05, Pt98 2.10", "H186": "O185 1.05"}, "bader_charges_e": {"Pt85": 0.06, "Pt98": 0.22, "O152": -1.25, "O153": -1.24, "O185": -1.14, "H186": 0.65}, "work_function_eV": 3.48, "dipole_e_Å": 2.21}, {"state": "the path's end", "is": "a minimum", "energy_eV": -0.21, "lengths_Å": {"H186–O152": 1.08, "O185–H186": 1.39, "O185–Pt98": 2.04, "O152–Pt98": 4.19, "O153–Pt85": 5.44}, "bonded_neighbours_Å": {"Pt85": "9 Pt at 2.70 to 2.78", "Pt98": "O185 2.04, 9 Pt at 2.70 to 2.83", "O152": "H186 1.08, C151 1.31", "O153": "C151 1.23", "O185": "H187 0.97, Pt98 2.04", "H186": "O152 1.08"}, "bader_charges_e": {"Pt85": -0.01, "Pt98": 0.28, "O152": -1.23, "O153": -1.26, "O185": -1.08, "H186": 0.65}, "work_function_eV": 3.6, "dipole_e_Å": 2.1}, {"state": "the surface after the step", "is": "a minimum", "lengths_Å": {"O185–Pt98": 2.0}, "bonded_neighbours_Å": {"Pt85": "9 Pt at 2.70 to 2.78", "Pt98": "O185 2.00, 9 Pt at 2.70 to 2.84", "O185": "H187 0.97, Pt98 2.00"}, "bader_charges_e": {"Pt85": 0.01, "Pt98": 0.31, "O185": -1.0}, "work_function_eV": 3.34, "dipole_e_Å": 2.34}, {"state": "the leaving gas", "is": "a molecule of C₂H₄O₂", "lengths_Å": {"H186–O152": 0.97}, "bonded_neighbours_Å": {"O152": "H186 0.97, C151 1.36", "O153": "C151 1.20", "H186": "O152 0.97"}, "bader_charges_e": {"O152": -1.15, "O153": -1.23, "H186": 0.59}, "homo_lumo_gap_eV": {"r²SCAN+rVV10": 6.05}}], "vibrations_at_its_top": {"method": "r²SCAN+rVV10, harmonic, with imaginary wavenumbers written as negative", "moving_atoms": "C2H5O4", "zero_point_energy_less_the_reactants_eV": 0.08, "wavenumbers_per_cm": [3560, 3144, 3100, 3023, 2210, 1692, 1561, 1476, 1453, 1379, 1338, 1143, 1039, 1015, 1006, 966, 915, 667, 611, 602, 552, 482, 433, 287, 270, 259, 208, 172, 137, 127, 118, 78, -34]}, "positions_Å": {"the saddle": "Pt85 8.27 6.45 12.81; Pt98 6.90 8.81 12.78; C150 9.22 7.11 17.85; C151 8.88 7.38 16.39; O152 9.11 8.56 15.98; O153 8.30 6.50 15.74; H154 9.38 6.05 18.04; H155 8.37 7.43 18.45; H156 10.09 7.69 18.17; O185 6.90 8.72 14.87; H186 7.90 8.71 15.20; H187 6.56 7.83 15.09", "the surface after the step": "Pt85 8.29 6.42 12.71; Pt98 6.93 8.76 12.84; O185 7.11 8.56 14.82; H187 6.40 7.94 15.06"}, "notes_on_the_results": {"doubts": ["The path's start lies 0.46 eV above the adsorbed complex. No path up to it was converged, so a higher saddle may lie there."]}}], "rates": {"about": "Rates are by transition-state theory, from each named method's energies on r²SCAN+rVV10's structures, with a value for each temperature. The spread is the range of the methods' logarithms. rev-vdW-DF2 and optB88-vdW are close kin, so their agreement shows little. Gases are ideal, with their translation, rigid rotation, symmetry number and spin. Calculated vibrations are r²SCAN+rVV10's harmonic ones, of the whole molecule and of the surface's light atoms that it engages. A small imaginary one counts as real, and any under 50 cm⁻¹ is raised to that. Every site is taken to cover 0.2 nm², to match the calculated one, to ignore its neighbours and to trap each molecule that strikes it while it's empty. Desorption follows from that by detailed balance. “At once” marks a constant over kT/h, about 10¹³ s⁻¹, where this theory fails and no spread is given. A reaction's rate is how fast an unreacted site is converted for good, if that were its only reaction. A layer's group that leaves as a molecule counts as lost only once it's in the gas. The rate includes the wait for a molecule, so it can't exceed the collisions, and methods that all reach that limit may still differ on the barrier. Tunnelling, other conformers and a weakly bound molecule's free gliding are left out, so the spread isn't the whole error. These are single steps on an ideal face, and not rates of growth.", "celsius": [150, 250, 350, 450], "gas_pressure_Pa": 10, "log10_collisions_with_a_site_per_second": [4.8, 4.7, 4.7, 4.7], "the_whole_molecule": {"vibrations": "calculated", "entropy_of_adsorption_J_per_mol_K_at_250_C_and_1_bar": -144, "desorption": {"log10_prefactor_per_second_at_250_C": 16.0, "arrhenius_activation_energy_eV_at_250_C": {"r²SCAN+rVV10": 0.56, "rev-vdW-DF2": 0.4, "optB88-vdW": 0.46}, "log10_rate_constant_per_second": {"r²SCAN+rVV10": [9.3, 10.6, 11.4, 12.0], "rev-vdW-DF2": [11.2, 12.2, 12.8, "at once"], "optB88-vdW": [10.5, 11.6, 12.3, 12.8], "spread": [1.9, 1.6, 1.4, null]}}, "log10_share_of_sites_taken_if_it_did_not_react": {"r²SCAN+rVV10": [-4.5, -5.8, -6.7, -7.4], "rev-vdW-DF2": [-6.4, -7.4, -8.1, -8.5], "optB88-vdW": [-5.7, -6.8, -7.6, -8.1], "spread": [1.9, 1.6, 1.4, 1.1]}}, "reactions": [{"equation": "C₂H₃O₂* + H₂O → AcOH + OH*", "vibrations": "calculated", "over_its_transition_state_from_the_bound_molecule": {"log10_prefactor_per_second_at_250_C": 12.1, "arrhenius_activation_energy_eV_at_250_C": {"r²SCAN+rVV10": 0.76, "rev-vdW-DF2": 0.67, "optB88-vdW": 0.67}, "log10_rate_constant_per_second": {"r²SCAN+rVV10": [3.0, 4.8, 5.9, 6.8], "rev-vdW-DF2": [4.1, 5.6, 6.6, 7.4], "optB88-vdW": [4.1, 5.7, 6.7, 7.4], "spread": [1.1, 0.9, 0.8, 0.6]}}, "log10_reverse_rate_constant_per_second": {"r²SCAN+rVV10": [6.5, 7.4, 7.9, 8.3], "rev-vdW-DF2": [5.0, 6.1, 6.9, 7.4], "optB88-vdW": [5.4, 6.5, 7.2, 7.7], "spread": [1.5, 1.3, 1.0, 0.9]}, "desorption_of_its_by_product": {"log10_prefactor_per_second_at_250_C": 17.0, "arrhenius_activation_energy_eV_at_250_C": {"r²SCAN+rVV10": 1.12, "rev-vdW-DF2": 1.0, "optB88-vdW": 1.12}, "log10_rate_constant_per_second": {"r²SCAN+rVV10": [3.7, 6.2, 7.9, 9.1], "rev-vdW-DF2": [5.1, 7.4, 8.9, 10.0], "optB88-vdW": [3.6, 6.1, 7.9, 9.1], "spread": [1.5, 1.3, 1.0, 0.9]}}, "log10_chance_that_a_colliding_molecule_reacts_before_it_leaves": {"r²SCAN+rVV10": [-9.1, -7.0, -5.8, -5.3], "rev-vdW-DF2": [-7.4, -6.6, -6.1, -5.8], "optB88-vdW": [-8.2, -6.4, -5.7, -5.3], "spread": [1.7, 0.6, 0.4, 0.5]}, "log10_rate_per_site_per_second": {"r²SCAN+rVV10": [-4.4, -2.3, -1.1, -0.7], "rev-vdW-DF2": [-2.6, -1.8, -1.4, -1.1], "optB88-vdW": [-3.4, -1.7, -1.0, -0.7], "spread": [1.8, 0.6, 0.4, 0.4]}}]}, "notes_on_the_results": {"doubts": ["The face has rearranged under the bound molecule, in that 1 of its Pt–O bonds parted. The binding includes that, and no barrier to it was searched for."]}, "run_times": ["r²SCAN+rVV10 relaxation, with the learned potential PET-MAD choosing the steps, 5 runs (179 to 187 atoms): 268 to 826 s each on 16 vCPUs (AMD EPYC, Intel Xeon).", "r²SCAN+rVV10 single point, with a search for lower electronic states, 7 runs (179 to 187 atoms): 2,264 to 7,946 s each on 16 vCPUs (AMD EPYC, Intel Xeon).", "r²SCAN+rVV10 relaxation of a molecule in the DFT code, with the learned potential PET-MAD choosing the steps, 2 runs (3 to 8 atoms): 14 to 77 s each on 8 vCPUs (AMD EPYC, Intel Xeon).", "r²SCAN+rVV10 single point of a molecule in the DFT code, with a search for lower electronic states, 2 runs (3 to 8 atoms): 15 to 95 s each on 8 vCPUs (AMD EPYC, Intel Xeon).", "search for the step's paths with the learned potential PET-MAD and D3(BJ) (187 atoms): 5,770 s on 32 vCPUs (AMD EPYC).", "r²SCAN+rVV10 search for saddles and their ends in the DFT code, with the learned potential PET-MAD choosing the steps (187 atoms): 14,089 s on 16 vCPUs (Intel Xeon).", "a run of the DFT code that needed more memory (184 atoms): 1,016 s on 16 vCPUs (AMD EPYC).", "r²SCAN+rVV10 single point, with a search for lower electronic states (184 atoms): 3,054 s on 32 vCPUs (Intel Xeon).", "anneals by molecular dynamics, and relaxations with a learned potential, and not DFT (179 atoms): 37 s on one shared H100.", "rev-vdW-DF2 single point of a molecule in the DFT code, with a search for lower electronic states, 2 runs (3 to 8 atoms): 12 to 50 s each on 8 vCPUs (AMD EPYC, Intel Xeon).", "optB88-vdW single point of a molecule in the DFT code, with a search for lower electronic states, 2 runs (3 to 8 atoms): 11 to 49 s each on 8 vCPUs (AMD EPYC, Intel Xeon).", "RPBE single point of a molecule in the DFT code, with a search for lower electronic states, 2 runs (3 to 8 atoms): 7 to 27 s each on 8 vCPUs (AMD EPYC, Intel Xeon).", "rev-vdW-DF2 single point, with a search for lower electronic states (184 atoms): 2,757 s on 16 vCPUs (Intel Xeon).", "optB88-vdW single point, with a search for lower electronic states (184 atoms): 1,636 s on 16 vCPUs (AMD EPYC).", "RPBE single point, with a search for lower electronic states (184 atoms): 2,848 s on 16 vCPUs (Intel Xeon).", "rev-vdW-DF2 single points on 4 structures in the DFT code, with a search for lower electronic states (187 atoms): 6,512 s on 16 vCPUs (Intel Xeon).", "optB88-vdW single points on 4 structures in the DFT code, with a search for lower electronic states (187 atoms): 12,671 s on 16 vCPUs (Intel Xeon).", "RPBE single points on 4 structures in the DFT code, with a search for lower electronic states (187 atoms): 12,307 s on 16 vCPUs (Intel Xeon).", "r²SCAN+rVV10 force constants by finite differences in the DFT code, 6 runs (179 to 187 atoms): 2,404 to 17,642 s each on 16 vCPUs (AMD EPYC, Intel Xeon).", "r²SCAN+rVV10 force constants by finite differences in the DFT code, 2 runs (3 to 8 atoms): 36 to 313 s each on 8 vCPUs (AMD EPYC, Intel Xeon)."]}